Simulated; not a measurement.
{"formula": "Ti4Co5In", "space_group": "P4/mmm", "property": "plasma frequency and Fermi velocity", "method": {"name": "r²SCAN", "program": "The DFT code and BoltzTraP2 26.3.1", "known_error": "In our tests on 28 metals, its plasma frequencies missed the measured ones by 13% in the median and were mostly too high, most of all in the magnets Fe and FeSn, at 1.7 and 2.6 times the measured."}, "notes": ["BoltzTraP2 interpolated the bands from 952 irreducible k-points. The sums over the Fermi surface are at 300 K, without spin–orbit coupling. The plasma frequency is Drude's, unscreened. All electrons are taken to have one mean free path λ, which isn't calculated. Correlations that make electrons heavier are left out.", "These are the figures of the magnetic order that is given, and can change much with that order.", "The remaining notes are on the crystal's structure and ground state.", "r²SCAN puts the magnetic metals Cr, Fe and Co too low in energy beside many of their compounds, so one that has been made can seem unstable, most of all where that element is among its competing phases.", "r²SCAN can give a metal moments that are too large, or that the real one lacks, and can choose the wrong order."], "structure": {"cell": {"a": 3.007, "c": 15.143}, "sites": [["Ti", "2g", 0, 0, 0.0989], ["Ti", "2g", 0, 0, 0.2968], ["Co", "1c", 0.5, 0.5, 0], ["Co", "2h", 0.5, 0.5, 0.1954], ["Co", "2h", 0.5, 0.5, 0.3836], ["In", "1b", 0, 0, 0.5]], "relaxed_in": "r²SCAN", "starting_structure": "a calculated one from the Alexandria database"}, "values": {"plasma_frequency_eV": 3.43, "rms_fermi_velocity_1e5_m_per_s": 3.72, "resistivity_times_mean_free_path_1e-16_ohm_m2": 16.5, "lowest_plasma_frequency_eV": 2.29, "highest_plasma_frequency_eV": 3.88, "resistivity_times_mean_free_path_along_best_axis_1e-16_ohm_m2": 13.2, "resistivity_times_mean_free_path_along_worst_axis_1e-16_ohm_m2": 33.8, "spin_polarisation_of_current_percent": 65}, "ground_state": {"method": "r²SCAN", "program": "dft", "energy_above_hull_meV_per_atom": 29, "magnetic_order": "ferromagnetic"}, "notes_on_the_results": {"notes": ["The plasma frequency is 3.88 eV in the ab plane and 2.29 along c, with a root mean square of 3.43.", "The resistivity times λ is 13.2 × 10⁻¹⁶ Ω m² in the ab plane and 33.8 along c, with a harmonic mean of 16.5.", "The mean plasma frequency is 3.12 eV for the majority spin and 1.44 eV for the minority spin, which add in squares. In these sums the two spins have 0.36 and 0.09 states per eV and atom, with root-mean-square velocities of 3.78 and 3.47 × 10⁵ m/s. With one relaxation time, the current's spin polarisation is 65%, in favour of the majority spin."]}, "run_times": {"this_property": ["r²SCAN single point with band energies, 8 runs (10 atoms, 676 k-points, spin-polarised): from 15 s (bands at 70 k-points) to 36 s (bands at 320 k-points) on 16 vCPUs (AMD EPYC), summing to 3.6 min.", "BoltzTraP2, band interpolation and Boltzmann transport, 4 runs (10 atoms, 15 bands): from 6 s (70 irreducible k-points) to 11 s (952 irreducible k-points) on 4 vCPUs (Intel Xeon), summing to 31 s.", "Together these used 60 vCPU-minutes."]}}